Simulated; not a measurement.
{"formula": "Cu4Ge3SiO12", "space_group": "Pmm2", "property": "piezoelectric response", "method": {"name": "r²SCAN+rVV10, from the Berry phases and stresses of strained cells, the Born charges and the vibrations at Γ, at 0 K, with those charges from Berry phases, and with the electronic permittivity in HSE06, in its magnetic order", "program": "dft", "known_error": "In our tests of r²SCAN on three crystals like wurtzite, d₃₃ was 2 to 20% from the measured one, and a soft crystal's coefficients, or those whose electrons' and atoms' parts largely cancel, can be much further off; none of those tests was on a magnet."}, "notes": ["The coefficients are the independent ones of one domain, in Voigt's notation, with x along a and y in the plane of a and b. e is for a held strain, and d for a free crystal. Both change sign in the inverted crystal.", "The remaining notes are on the crystal's structure and ground state.", "Without a U, the gap in r²SCAN+rVV10 of a compound with moments on an open d shell can be several times too narrow.", "r²SCAN+rVV10 can choose the wrong magnetic order, or give one to a crystal that really has none."], "caution": "Some of these results are doubtful; see the notes after them.", "structure": {"cell": {"a": 2.917, "b": 16.569, "c": 4.795}, "sites": [["Cu", "2g", 0, 0.1254, 0], ["Cu", "2g", 0, 0.3768, 0.0041], ["Ge", "1c", 0.5, 0, 0.4341], ["Ge", "2h", 0.5, 0.2514, 0.5687], ["Si", "1d", 0.5, 0.5, 0.4133], ["O", "1a", 0, 0, 0.6448], ["O", "1b", 0, 0.5, 0.5857], ["O", "2g", 0, 0.252, 0.3577], ["O", "2h", 0.5, 0.0858, 0.2228], ["O", "2h", 0.5, 0.165, 0.777], ["O", "2h", 0.5, 0.3365, 0.7823], ["O", "2h", 0.5, 0.4193, 0.2214]], "relaxed_in": "r²SCAN+rVV10", "starting_structure": "a calculated one from the Materials Project"}, "values": {"largest_longitudinal_e_C_per_m2": 0.03, "largest_longitudinal_d_pC_per_N": 0.4, "largest_shear_d_pC_per_N": 1.0, "size_of_hydrostatic_d_pC_per_N": 0.2, "largest_longitudinal_g_mV_m_per_N": 7.1, "largest_thickness_coupling_k2_percent": 0.0, "largest_shear_thickness_coupling_k2_percent": 0.1, "largest_clamped_film_e31f_C_per_m2": 0.03, "largest_harvesting_figure_GPa": 0.01, "e_C_per_m2": {"e15": -0.03, "e24": 0.01, "e31": -0.01, "e32": -0.01, "e33": -0.01}, "d_pC_per_N": {"d15": -1.0, "d24": 0.5, "d31": 0.0, "d32": -0.2, "d33": 0.0}, "elastic_constants_GPa": {"C11": 351, "C12": 30.3, "C13": 38.4, "C22": 48.3, "C23": 43.5, "C33": 72.1, "C44": 26.0, "C55": 30.2, "C66": 40.2}}, "ground_state": {"method": "r²SCAN+rVV10", "program": "dft", "energy_above_hull_meV_per_atom": 64, "magnetic_order": "antiferromagnetic"}, "notes_on_the_results": {"notes": ["Those differ slightly, which adds to the error of any difference between the runs, and can by itself fail a check.", "Perturbation theory here doesn't take r²SCAN with spin, so the electronic permittivity, on which k² and g rest in part, is HSE06's. The field's k-mesh was a little too coarse. So HSE06's response is corrected by half of the change that PBEsol+U shows from that mesh to a converged one, since HSE06's electronic permittivity changed by about that share in our tests. Uncorrected, the mean electronic permittivity is 3.37. In our tests HSE06's electronic permittivity was 5% below the measured one in MnO, and 7 to 25% below PBEsol+U's in four oxides.", "The longitudinal e is largest in size along (x, y, z) = (0.80, 0.00, 0.61), at −0.03 C/m². Of that, +0.01 comes from the electrons with the atoms held, and −0.04 from the atoms' shifts.", "A plate's most nearly longitudinal thickness vibration has a coupling k² of under 0.1%, however the plate is cut. A shear thickness vibration's k² is up to 0.1%, with the normal along a. Its motion is along (x, y, z) = (0.00, 0.00, 1.00), with an e of 0.03 C/m² in size and a stiffness at zero field of 30.2 GPa. The static permittivity along that normal is 6.4.", "In a film that its substrate holds in the plane, the transverse coefficient e₃₁,f, which is the charge on its faces for a stretch in the plane, is up to 0.03 C/m² in size, with the film's normal along (x, y, z) = (0.73, 0.00, 0.69). The harvesting figure e₃₁,f²/ε is under 0.1 GPa.", "In size, the largest longitudinal d is 0.4 pC/N, along (x, y, z) = (0.82, 0.00, 0.57). The largest voltage coefficient g of a plate with electrodes on its faces, which is d over the free crystal's permittivity, both along its normal, is 7.1 mV m/N, along (x, y, z) = (0.81, 0.00, 0.58). The largest shear coefficient of any cut is 1.0 pC/N in size, with the field along a, and the shear in a plane that contains the field. The hydrostatic coefficient, which is the polarisation that an equal pressure on all sides gives, is 0.2 pC/N in size. For a field along the polar axis, in whichever sense gives the larger result, the least of the three principal strain coefficients is 0.0 pC/N. That is no further from zero than its error of 0.8 pC/N, so its sign isn't settled.", "No total e here reaches 0.1 C/m², and two programs' values can differ by 0.02 C/m², so e and the figures that follow from it are rough.", "For comparison, the crystal was relaxed again and calculated wholly in PBEsol, with a U of 7 eV on Cu, without dispersion forces. Its volume there is 3.6% larger. Its gap on the k-mesh is then 2.15 eV. That gives a largest longitudinal e of 0.03 C/m² and d of 0.6 pC/N. That relaxation, and any run in PBEsol with phonons or Berry phases, count in this record's times, but not in its values."]}, "run_times": {"this_property": ["r²SCAN+rVV10 finite-difference Γ-point phonons with their ground state (40 atoms, 40 k-points, spin-polarised): 30 min on 16 vCPUs (Intel Xeon).", "r²SCAN+rVV10 single point with Berry-phase polarisation, 52 runs (40 atoms, spin-polarised): from 31 s to 2.6 min (both of those: 60 k-points) on 16 vCPUs (Intel Xeon), summing to 68 min.", "HSE06 single point (40 atoms, 12 k-points, spin-polarised): 92 s on 16 vCPUs (Intel Xeon).", "HSE06 DFPT permittivity and Born charges with their ground state (40 atoms, 12 k-points, spin-polarised): 54 min on 32 vCPUs (Intel Xeon).", "PBEsol+U single point, 2 runs (40 atoms, 24 k-points, spin-polarised): 57 to 63 s each on 4 vCPUs (Intel Xeon).", "PBEsol+U single point (40 atoms, 100 k-points, spin-polarised): 47 s on 16 vCPUs (Intel Xeon).", "PBEsol+U search for the lowest filling of the orbitals (40 atoms, 9 k-points, spin-polarised, light settings): 1.9 min on 4 vCPUs (Intel Xeon).", "PBEsol+U single point with band energies, 8 runs (40 atoms, 100 k-points, spin-polarised): from 35 s (bands at 10 k-points) to 2.1 min (bands at 35 k-points) on 16 vCPUs (Intel Xeon), summing to 12 min.", "PBEsol+U DFPT permittivity and Born charges with their ground state (40 atoms, 12 k-points, spin-polarised): 7.0 min on 16 vCPUs (Intel Xeon).", "PBEsol+U DFPT permittivity and Born charges with their ground state (40 atoms, 40 k-points, further k-points of its own for the field's response, spin-polarised): 2.6 min on 16 vCPUs (Intel Xeon).", "PBEsol+U relaxation, 2 runs (40 atoms, spin-polarised): 44 s (24 k-points, 9 steps) and 77 s (100 k-points, 2 steps) on 16 vCPUs (Intel Xeon).", "PBEsol+U DFPT Γ-point phonons, permittivity and Born charges with their ground state (40 atoms, 40 k-points, further k-points of its own for the field's response, spin-polarised): 12 min on 16 vCPUs (Intel Xeon).", "PBEsol+U single point with Berry-phase polarisation, 7 runs (40 atoms, 50 k-points, spin-polarised): 26 to 53 s each on 16 vCPUs (Intel Xeon), summing to 4.4 min.", "Together these used 66 vCPU-hours."]}}